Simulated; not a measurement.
{"formula": "Rb2ScInO4", "space_group": "P-3m1", "property": "spin–orbit splittings at the band edges", "method": {"name": "r²SCAN with spin–orbit coupling", "program": "dft", "known_error": "In our tests on 11 semiconductors with no atom heavier than tellurium, r²SCAN's split-off energies were typically 5% under the measured ones (in Carrier and Wei, arXiv:cond-mat/0403409), while its gaps are usually too narrow, and its spin splittings have had only one test against measurement (Sakano et al., arXiv:1205.3005)."}, "notes": ["The bands, and so the gap, were made self-consistent with spin–orbit coupling, with no atom moved.", "The crystal has an inversion, which with time reversal keeps every level twofold, so no band's spins are split.", "The remaining notes are on the crystal's structure and ground state.", "The gap in r²SCAN is typically 20 to 30% too narrow, by our tests."], "structure": {"cell": {"a": 3.295, "c": 12.802}, "sites": [["Rb", "2d", "1/3", "2/3", 0.2485], ["Sc", "1a", 0, 0, 0], ["In", "1b", 0, 0, 0.5], ["O", "2d", "1/3", "2/3", 0.5889], ["O", "2d", "1/3", "2/3", 0.9171]], "relaxed_in": "r²SCAN", "starting_structure": "a calculated one from the Open Quantum Materials Database"}, "values": {"r²SCAN_gap_without_the_coupling_eV": 3.31, "r²SCAN_gap_with_the_coupling_eV": 3.3, "valence_top_at": "Γ", "conduction_bottom_at": "Γ", "valence_spin_splitting_meV": 0, "valence_spin_splitting_coefficient_α_eV_Å": 0, "conduction_spin_splitting_meV": 0, "conduction_spin_splitting_coefficient_α_eV_Å": 0}, "ground_state": {"method": "r²SCAN", "program": "dft", "energy_above_hull_meV_per_atom": 4, "magnetic_order": "none"}, "notes_on_the_results": {"notes": ["Without the coupling, neither edge is a threefold level that lies clear of the other bands, so no split-off energy is given."]}, "run_times": {"this_property": ["r²SCAN+SOC single point with band energies (8 atoms, 98 k-points, with a search for the band edges over many further k-points): 3 s on 16 vCPUs (AMD EPYC)."]}}